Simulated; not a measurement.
{"formula": "CaCo2(P2O7)2", "space_group": "P1", "property": "relaxed structure and formation energy", "method": {"name": "r²SCAN+U (U = 2.3 eV on Co)", "program": "dft", "known_error": "On oxides and halides with a U in our tests, it missed measured formation enthalpies by 0.03 eV per atom and volumes by 1% on average. Its competing phases and elements may have used any of our builds. Put on one zero, their energies agreed within 0.13 meV per atom in nine of ten, but about one magnetic run in fifty ended in another state."}, "notes": ["A learned potential took the relaxation's first steps, and DFT finished it. No distortion of lower symmetry was looked for, except any that an order of spins or orbitals brings, so the crystal may be unstable against one.", "The hull is built from a list of measured and predicted phases of these elements, in the same method. Most of those were relaxed by a learned potential and then loosely by DFT, which in a few left the potential's cell as it was.", "The energies of the metals with a U, and of O₂, F₂ and Cl₂, each have a shift that is fitted to measured formation enthalpies.", "A label such as Co1 counts that element's sites, in the structure's order.", "The formation energy is relative to fcc Ca, Co's fitted energy, black P (measured enthalpies usually start from red P or else from white P, which lies higher) and O₂'s fitted energy.", "Its gap is called direct or indirect in the zone of the magnetic cell, which is twice as large as the crystal's primitive cell and folds its bands.", "In our tests on oxides, the gap in r²SCAN with a U missed measured ones by 0.5 eV on average, and was about as often too wide as too narrow.", "r²SCAN+U can choose the wrong magnetic order, or give one to a crystal that really has none."], "caution": "Some of these results are doubtful; see the notes after them.", "values": {"formation_energy_eV_per_atom": -2.281, "energy_above_hull_meV_per_atom": 49, "band_gap_eV": 1.23, "gap_is_direct": true, "least_direct_gap_eV": 1.23, "density_g_per_cm3": 3.38, "volume_Å3_per_atom": 11.83, "magnetic_order": "antiferromagnetic", "kind_of_order_is_decided_in_this_method": false, "net_moment_μB_per_formula_unit": 0.0, "dimensions_of_bonding": 3, "is_polar": true, "nearest_neighbours_Å": {"P–O": 1.48, "Co–O": 1.92, "Ca–O": 2.18}, "neighbours": {"Ca": "7 O at 2.18 to 2.71 Å [1 more O at 3.08 Å]", "Co1 and Co2": "6 O at 1.92 to 2.19 Å [CoO₆ octahedron, uneven bonds, angles 76 to 99°]", "P1, P2, P3 and P4": "4 O at 1.48 to 1.60 Å", "O1 and O10": "2 P at 1.56 to 1.60 Å (145 to 147° apart)", "O2": "1 P at 1.56 Å, 2 Co at 2.08 and 2.19 Å and 1 Ca at 2.61 Å", "O3, O4, O5 and O12": "1 P at 1.52 to 1.54 Å, 1 Co at 1.92 to 2.02 Å (P–O–Co 126 to 144°) and 1 Ca at 2.47 to 2.71 Å", "O6, O7, O9 and O13": "1 P at 1.50 to 1.53 Å and 1 Co at 1.92 to 2.01 Å (P–O–Co 130 to 144°)", "O8": "1 P at 1.55 Å and 2 Co at 2.08 and 2.11 Å", "O11 and O14": "1 P at 1.48 Å and 1 Ca at 2.18 to 2.23 Å"}, "shortest_distances_of_other_pairs_Å": {"Co–Co": 3.29, "Ca–Co": 3.53}, "lowest_mixture_of_other_formulas": [{"formula": "CaCoP2O7", "space_group": "P2_1/c", "share_of_atoms": 0.524, "formation_energy_eV_per_atom": -2.624, "structure_is_by_analogy": true}, {"formula": "CoP2O6", "space_group": "C2/c", "share_of_atoms": 0.429, "formation_energy_eV_per_atom": -2.231, "structure_is_from": "the Materials Project"}, {"formula": "O2", "share_of_atoms": 0.048}], "energy_above_that_mixture_meV_per_atom": 49}, "structure": {"cell": {"a": 6.343, "b": 6.25, "c": 6.965, "alpha": 65.37, "beta": 86.14, "gamma": 81.7}, "sites": [["Ca", "1a", 0.0619, -0.0719, 0.0887], ["Co", "1a", 0.217, 0.2032, 0.3992], ["Co", "1a", 0.516, 0.3559, 0.9697], ["P", "1a", 0.0019, 0.486, 0.9307], ["P", "1a", 0.2705, 0.6196, 0.5316], ["P", "1a", 0.4827, 0.9333, 0.824], ["P", "1a", 0.7379, 0.0659, 0.4154], ["O", "1a", 0.0748, 0.5933, 0.6907], ["O", "1a", 0.1985, 0.3164, 0.058], ["O", "1a", 0.2155, 0.52, 0.3764], ["O", "1a", 0.2652, 0.8855, 0.3949], ["O", "1a", 0.2708, 0.0621, 0.7134], ["O", "1a", 0.4702, 0.4988, 0.6566], ["O", "1a", 0.4617, 0.6731, 0.9603], ["O", "1a", 0.5372, 0.2279, 0.297], ["O", "1a", 0.5398, 0.0475, 0.9656], ["O", "1a", 0.662, 0.943, 0.6563], ["O", "1a", 0.8134, 0.8773, 0.341], ["O", "1a", 0.8373, 0.3243, 0.9463], ["O", "1a", 0.9136, 0.2076, 0.4192], ["O", "1a", 0.9303, 0.6832, -0.0064]], "relaxed_in": "r²SCAN+U (U = 2.3 eV on Co)", "before_relaxation": {"source": "a calculated one from the Materials Project", "space_group": "P1", "cell": {"a": 6.422, "b": 6.489, "c": 6.713, "alpha": 65.88, "beta": 87.19, "gamma": 82.9}, "sites": [["Ca", "1a", 0, 0, 0], ["Co", "1a", 0.2172, 0.1855, 0.4013], ["Co", "1a", 0.5224, 0.3799, 0.9596], ["P", "1a", 0.0038, 0.506, 0.9357], ["P", "1a", 0.2534, 0.6326, 0.5199], ["P", "1a", 0.493, 0.9211, 0.8374], ["P", "1a", 0.7366, 0.0519, 0.416], ["O", "1a", 0.0733, 0.6494, 0.6901], ["O", "1a", 0.1956, 0.3247, 0.0494], ["O", "1a", 0.1957, 0.4823, 0.4113], ["O", "1a", 0.2587, 0.8818, 0.3577], ["O", "1a", 0.2763, 0.0372, 0.7265], ["O", "1a", 0.4539, 0.5245, 0.659], ["O", "1a", 0.472, 0.6768, 0.9964], ["O", "1a", 0.541, 0.2225, 0.2941], ["O", "1a", 0.5865, 0.0687, 0.9299], ["O", "1a", 0.647, 0.8989, 0.6503], ["O", "1a", 0.8153, 0.8942, 0.3111], ["O", "1a", 0.8316, 0.3665, 0.9199], ["O", "1a", 0.9133, 0.1699, 0.4584], ["O", "1a", 0.9343, 0.6658, 0.0376]]}}, "notes_on_the_results": {"notes": ["The crystal's relaxation moved far from the starting structure.", "Through its 7 O, Ca shares edges with 1 Co and 2 P, and corners with 4 Co and 3 P. Through its 6 O, Co1 shares edges with 1 Ca and 1 Co, and corners with 2 Ca and 6 P. Through its 6 O, Co2 shares an edge with 1 Co, and corners with 2 Ca and 6 P. Through its 4 O, P1 shares an edge with 1 Ca, and corners with 1 Ca, 3 Co and 1 P (P–O–P 145°). Through its 4 O, P2 shares an edge with 1 Ca, and corners with 3 Co and 1 P (P–O–P 145°). Through their 4 O, P3 and P4 each share corners with 1 Ca, 3 Co and 1 P (P–O–P 147°).", "Without a learned potential's first steps, DFT ends in a similar structure, which isn't clearly lower.", "No other structure of this formula was found to lie lower.", "Occupations of the d shells' natural orbitals, out of 1 for each spin, with U = 2.3 eV on Co: Co1, majority 1.00 × 3, 0.99 × 2 and minority 1.00, 0.32, 0.28, 0.14, 0.10; Co2, majority 1.00 × 3, 0.99 × 2 and minority 1.00, 0.34, 0.19, 0.16, 0.12.", "The electrons with a U may settle in several states, and this is the lowest that a search found in this cell."]}, "run_times": {"relaxation_and_ground_state": ["The learned potential PET-OMat, first guess at the structure, which DFT may not use (21 atoms): 19 s on 4 vCPUs (AMD EPYC).", "r²SCAN+U single point, 62 runs: from 14 s (21 atoms, 48 k-points, spin-polarised, light settings) to 2.4 min (42 atoms, 90 k-points, spin-polarised) on 16 vCPUs, summing to 31 min.", "r²SCAN+U single point, 2 runs (21 atoms, 48 k-points, light settings): 23 to 24 s each on 4 vCPUs (AMD EPYC).", "r²SCAN+U search for the lowest filling of the orbitals, 2 runs (21 atoms, 12 k-points, spin-polarised, light settings): 1.8 to 2.4 min each on 4 vCPUs (AMD EPYC).", "r²SCAN+U search for the lowest filling of the orbitals, 2 runs (42 atoms, 8 k-points, spin-polarised, light settings): 41 to 48 s each on 16 vCPUs (AMD EPYC).", "r²SCAN+U relaxation, 7 runs: from 23 s (21 atoms, 48 k-points, spin-polarised, 3 steps) to 81 s (42 atoms, 18 k-points, spin-polarised, 7 steps) on 16 vCPUs (AMD EPYC), summing to 5.0 min.", "r²SCAN+U single point with band energies, 3 runs (42 atoms, 90 k-points, spin-polarised): from 2.2 min (bands at 30 k-points) to 4.1 min (bands at 107 k-points) on 16 vCPUs (AMD EPYC), summing to 8.9 min.", "Together these used 13 vCPU-hours."]}}